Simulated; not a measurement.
{"formula": "MgCdS2", "space_group": "I-42d", "property": "lattice thermal conductivity", "of": {"temperature_K": 600}, "method": {"name": "the phonons' Boltzmann equation with three-phonon, four-phonon and isotope scattering, and wave-like tunnelling between branches, on forces from r²SCAN", "program": "The DFT code, phono3py 4.13 and FourPhonon 1.3, with our own scripts for the force constants", "known_error": "In our tests near 300 K, some in PBEsol, crystals that were too anharmonic for this method or had imaginary modes came out at 0.3 to 4 times the measured value."}, "notes": ["Mg and Cd are ordered here on sites with like surroundings, over which a real sample may mix them at random. The conductivity is the ordered model's. Scattering by disorder is left out, so the disordered alloy's may be several times lower, above all where it mixes unlike masses.", "Wavevectors q are in the reciprocal axes of the conventional cell.", "The remaining notes are on the crystal's structure and ground state.", "The gap in r²SCAN is typically 20 to 30% too narrow, by our tests."], "caution": "Some of these results are doubtful; see the notes after them.", "structure": {"cell": {"a": 5.763, "c": 11.54}, "sites": [["Mg", "4a", 0, 0, 0], ["Cd", "4b", 0, 0, 0.5], ["S", "8d", 0.2351, 0.25, 0.125]], "relaxed_in": "r²SCAN", "starting_structure": "a calculated one from the Alexandria database"}, "values": {"conductivity_W_per_m_K": null}, "ground_state": {"method": "r²SCAN", "program": "dft", "energy_above_hull_meV_per_atom": 16, "magnetic_order": "none"}, "notes_on_the_results": {"notes": ["The conductivity isn't settled, since in displacements as large as thermal motion's at 600 K the cubic forces are 31.7% of the harmonic ones, and we trust force constants of the lattice at rest only up to 30%. Its phonons' widths are on average 3.5% of their frequencies. The fitted force constants give no imaginary phonon.", "The solution itself came to 3.62 W/(m K), as a mean over directions. That and the figures below may be far off, and count as no values. In our tests, crystals that were too anharmonic mostly came out at 0.4 to 0.9 times their measured conductivities, but CuI at 4 times. The force constants were fitted to the forces in 140 randomly displaced supercells, with Born charges found by perturbation theory with r²SCAN.", "By direction, the solution came to 3.58 W/(m K) in the plane of a and b, and 3.70 along c.", "The heat capacity is 1.68 MJ/(m³ K). In displacements as large as classical thermal motion's, the cubic forces are 32% of the harmonic ones. The strongest bonds set that figure, which says little of a loosely held atom. Over all the modes, most of which carry little heat, the phonons' widths are on average 3.5% of their frequencies. Four-phonon collisions make 25% of the scattering of those that carry the heat.", "Half of the heat is carried by phonons below 34 cm⁻¹, and nine tenths below 85, in a spectrum that reaches 393 and whose widest gap runs from 292 to 320. Half is carried by free paths of over 90 nm, in modes that hold 0.43% of the heat capacity. Half is carried by phonons that are faster than 2.4 km/s, and half by those that live longer than 39 ps. These medians follow whichever modes still carry the heat, so more scattering can raise them.", "By frequency, in steps of 20 cm⁻¹ from zero, the shares of the heat are 18, 51, 16, 4, 2, 2, 2 and 2%, with 4% above 160. By branch, counted from the lowest at each wavevector, the first 6 carry 32, 30, 23, 2, 2 and 2%, and the other 18 together 9%.", "These are the 8 modes with the largest shares of the heat on this mesh of 1,210 wavevectors, each with its number of equivalent wavevectors, its frequency, speed and lifetime, and their joint share: branch 3 at q = (1/11, 0, 0), ×4, 24 cm⁻¹, 4.5 km/s, 83 ps, 6.2%; branch 3 at q = (1/11, 0, 1/5), ×8, 38 cm⁻¹, 4.4 km/s, 40 ps, 5.2%; branch 1 at q = (1/11, 0, 0), ×4, 12 cm⁻¹, 2.4 km/s, 230 ps, 4.9%; branch 2 at q = (1/11, 0, 0), ×4, 14 cm⁻¹, 2.6 km/s, 180 ps, 4.7%; branch 2 at q = (1/11, 0, 1/5), ×8, 24 cm⁻¹, 2.9 km/s, 63 ps, 3.5%; branch 3 at q = (1/11, 1/11, 0), ×4, 36 cm⁻¹, 4.6 km/s, 49 ps, 3.3%; branch 3 at q = (0, 0, 1/5), ×2, 26 cm⁻¹, 4.4 km/s, 80 ps, 3.2%; branch 2 at q = (2/11, 1/11, 1/5), ×16, 29 cm⁻¹, 2.2 km/s, 42 ps, 2.0%. The modes nearest Γ also stand for the longer waves that the mesh misses, so their shares, and those of the lowest frequencies, depend on the mesh. The four-phonon rates are sampled at random, so the lifetime and share of a mode that is scattered mostly that way can be far off.", "It would be 34% higher without four-phonon scattering, 1% higher with one isotope of each element, and the same by relaxation times, which treat every collision as resisting the flow. Tunnelling between modes gives 5% of it, or 0.18 W/(m K), which is left out of the shares of the heat above. Our own correction for the longest sound waves, which phono3py's mesh samples poorly, gives 16% of the conductivity. In grains of 100 nm, whose walls scatter every phonon, it is 1.97 W/(m K), or 54% as much. That includes 0.18 W/(m K) of tunnelling, which was calculated again with the walls' scattering added to the modes' widths. Of the heat in those grains, tunnelling aside, half is carried below 42 cm⁻¹ and nine tenths below 146, and the lowest three branches carry 72%. With tunnelling, the conductivity within such a grain is 1.93 W/(m K) along a, 1.93 along b and 2.04 along c. Tunnelling isn't calculated again for the mean values without four-phonon scattering and with one isotope of each element, but is held at 0.18 W/(m K).", "By the fitted force constants, the lowest optical mode at Γ is 68 cm⁻¹, moving the atoms mostly perpendicular to c, with 82% of its kinetic energy on Cd and 14% on S; and the lowest mode of the waves that double the cell, at q = (1/2, 1/2, 0), is 47 cm⁻¹, with 80% of its kinetic energy on Cd and 18% on S. A mode can be low because its atoms are heavy, so these shares needn't show which atom is held most loosely.", "A separate calculation of its harmonic spectrum, by frozen waves, found no imaginary mode at its own wavevectors."]}, "run_times": {"this_property": ["Drawing of randomly displaced supercells: 2 s on 4 vCPUs (AMD EPYC).", "r²SCAN single point, 80 runs: from 6 s to 18 s (both of those: 32 atoms, 12 k-points) on 16 vCPUs, summing to 15 min.", "r²SCAN single point, 64 runs: from 13 s (24 atoms, 9 k-points) to 29 s (40 atoms, 6 k-points) on 4 vCPUs (AMD EPYC), summing to 21 min.", "r²SCAN DFPT permittivity and Born charges with their ground state (8 atoms, 75 k-points, further k-points of its own for the field's response): 30 s on 4 vCPUs (AMD EPYC).", "phono3py and FourPhonon, phonon Boltzmann transport with three-phonon scattering and randomly sampled four-phonon processes, after a fit of force constants to given forces (8 atoms, 1,210 three-phonon q-points): 2.6 min on 16 vCPUs (AMD EPYC).", "Together these used 6.0 vCPU-hours."]}}